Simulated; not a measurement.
{"formula": "SrPd3Bi2", "space_group": "C2/m", "property": "Bader charges", "method": {"name": "r²SCAN, with Bader's analysis of the density", "program": "our DFT code", "known_error": "In our tests on over 100 crystals, our DFT code's and VASP's mean charges of an element differed by 0.01 e in the median, and by about 0.3 e at most, in perchlorates, where our DFT code's match a calculation with all the electrons."}, "notes": ["Sites are numbered by element in the order of the structure's list, and are given only where an element's atoms differ by 0.05 e or more.", "A Bader charge is not an oxidation state: in a salt it's usually smaller, and in an alloy it also counts how the atoms share the space.", "Our own script averages the atoms' charges, and gives any maximum of the density on a bond between two like atoms of a non-metal or metalloid to those atoms.", "Electrons between the atoms, as in an electride, count as an atom's unless the density has a maximum there.", "The values leave out spin–orbit coupling."], "structure": {"cell": {"a": 17.139, "b": 4.815, "c": 6.735, "beta": 99.96}, "sites": [["Sr", "4i", 0.1181, 0, 0.1555], ["Pd", "4i", 0.069, 0, 0.6383], ["Pd", "4i", 0.2955, 0, 0.1006], ["Pd", "4i", 0.3663, 0, 0.5038], ["Bi", "4i", 0.2301, 0, 0.6982], ["Bi", "4i", 0.4809, 0, 0.2399]], "relaxed_in": "r²SCAN", "starting_structure": "a calculated one from the Alexandria database"}, "values": {"mean_charges_e": {"Sr": 1.41, "Pd": -0.5, "Bi": 0.04}, "charges_of_unlike_sites_e": {"Pd1": -0.45, "Pd2": -0.53, "Pd3": -0.51, "Bi1": 0.17, "Bi2": -0.09}, "mean_basin_volumes_Å3": {"Sr": 19.3, "Pd": 21.1, "Bi": 27.2}}, "ground_state": {"method": "r²SCAN", "program": "our DFT code", "energy_above_hull_meV_per_atom": 6, "magnetic_order": "none"}, "run_times": {"this_property": ["Our DFT code, r²SCAN single point with Bader charges (12 atoms, 360 k-points): 26 s on 16 vCPUs (AMD EPYC)."]}}